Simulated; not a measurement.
{"formula": "BaCuIn4", "space_group": "Pmma", "property": "Bader charges", "method": {"name": "r²SCAN, with Bader's analysis of the density", "program": "our DFT code", "known_error": "In our tests on over 100 crystals, our DFT code's and VASP's mean charges of an element differed by 0.01 e in the median, and by about 0.3 e at most, in perchlorates, where our DFT code's match a calculation with all the electrons."}, "notes": ["Sites are numbered by element in the order of the structure's list, and are given only where an element's atoms differ by 0.05 e or more.", "A Bader charge is not an oxidation state: in a salt it's usually smaller, and in an alloy it also counts how the atoms share the space.", "Our own script averages the atoms' charges, and gives any maximum of the density on a bond between two like atoms of a non-metal or metalloid to those atoms.", "Electrons between the atoms, as in an electride, count as an atom's unless the density has a maximum there."], "values": {"mean_charges_e": {"Ba": 1.21, "Cu": -0.46, "In": -0.19}, "charges_of_unlike_sites_e": {"In1": -0.01, "In2": -0.19, "In3": -0.28}, "mean_basin_volumes_Å3": {"Ba": 30.1, "Cu": 17.6, "In": 28.0}}, "structure": {"cell": {"a": 8.563, "b": 4.405, "c": 8.472}, "sites": [["Ba", "2e", 0.25, 0, 0.4042], ["Cu", "2e", 0.25, 0, 0.825], ["In", "2a", 0, 0, 0], ["In", "2f", 0.25, 0.5, 0.0646], ["In", "4j", 0.0717, 0.5, 0.722]], "relaxed_in": "r²SCAN", "starting_structure": "a calculated one from the Alexandria database"}, "ground_state": {"method": "r²SCAN", "program": "our DFT code", "energy_above_hull_meV_per_atom": 111, "magnetic_order": "none"}, "notes_on_the_results": {"notes": ["The remaining notes are on the crystal's structure and ground state.", "Another structure of this formula, one from Alexandria in space group Cmcm, lies 33 meV per atom below the crystal."]}, "run_times": {"this_property": ["Our DFT code, r²SCAN single point with Bader charges (12 atoms, 256 k-points): 99 s on 4 vCPUs (Intel Xeon)."]}}